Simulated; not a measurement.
{"material": "amorphous SiO₂/largely crystalline HfO₂ with an oxide layer of 75% Sc and 25% Ag", "family": "dipole layers between amorphous silica and largely crystalline hafnia", "design": {"dopant": "Sc", "codopant": "Ag", "share": 25}, "added_cations_1e14_per_cm2": {"Ag": 1.81, "Sc": 5.44}, "method": "Learned potentials made this structure. NEP89 quenched the two films, and PET-MAD relaxed them, and then, with every mass set to 25 u, melted the middle of the stack at 5000 K, held it at 3200 K for 4.5 ps, cooled it to 1400 K in 9 ps and then to 100 K, and relaxed it. r²SCAN at 500 eV (PAW, Γ point, dipole correction) then relaxed it for up to 12 steps, towards 0.12 eV/Å. Atoms tagged 0 stayed where the potentials put them, and those tagged 2 moved as one body. The undoped stacks' and crystalline oxides' values were calculated beforehand in the DFT code, with the same PAW files. A threshold shift is the vacuum step of a blank, which is the same stack with a layer of HfO₂, less this stack's.", "check_against_measurements": "This method missed its check: for six elements, differences between mean shifts were 0.32 V off, where 0.25 was allowed and predicting no change gives 0.44. That supports a large change's direction, and not its size. The other quantities are unchecked. No measured shift was compared for Ag. Measured with Sc alone, in other stacks: −0.05 V for a whole film of its oxide, with fixed charge taken out (Adachi et al., ECS Transactions 11(4), 157, 2007).", "limits": "There is no silicon channel, gate metal or fixed charge, and the layer was put at the interface by hand. The potentials have no explicit long-range electrostatics. PET-MAD's energies favour large dipoles more than r²SCAN's do, so it probably exaggerates differences between layers. The slab's free faces can set its gap. The melt's height is fixed by an assumed volume for each oxide, which the added thickness mostly repeats.", "note": "This is one small glass. Its step scatters from glass to glass by 0.6 to 1.2 V, depending on the layer, so only the mean of many is a prediction. A state's shares are as the DFT code divides it among the atoms, and another division would give other shares.", "zero_of_the_shifts": "The blank only adds HfO₂ to HfO₂, which should shift nothing, yet its vacuum step lies 0.26 ± 0.05 V from that of the stack with no layer, for an unknown cause. So the zero of these shifts is unsure by about that much, and those from the blank were mostly more negative than the measured ones.", "threshold_shift_of_all_cells_V": {"mean": -0.388, "standard_error": 0.074, "cells": 125, "mean_from_the_stack_with_no_layer": -0.122}, "r2SCAN": {"vacuum_step_hafnia_less_silica_eV": -1.203, "slab_gap_eV": 3.265, "highest_filled_state_shares": {"O": 0.63, "Si": 0.01, "Hf": 0.01, "Ag": 0.32, "Sc": 0.03}, "lowest_empty_state_shares": {"O": 0.41, "Si": 0.02, "Hf": 0.03, "Ag": 0.44, "Sc": 0.1}, "threshold_shift_V": 0.227, "largest_force_left_eV_per_angstrom": 0.257, "dopants": {"Ag": {"effective_coordination_number": 4.39, "oxygen_bond_angstrom": 2.45, "share_of_its_oxygens_on_Si": 0.44, "share_of_its_oxygens_on_Hf": 1.0}, "Sc": {"effective_coordination_number": 4.29, "oxygen_bond_angstrom": 2.03, "share_of_its_oxygens_on_Si": 0.6, "share_of_its_oxygens_on_Hf": 0.55}}, "Si_O_Si_bridges": 37, "oxygens_on_one_Si": 22, "O_O_bonds": 0}, "structure_from_the_learned_potentials": {"cell_angstrom": [10.5, 10.5, 29.0], "elements": "O O O O O O Si O Si Si Si O O O O O Si Si Si O O O O O O Si Si Si O O O Si O O O O Si O O O O Si O O O O Si Si O O Si Si O O Si O O O O O Si Si Si Si O O O Si O O O Si O O Hf O O Hf O Hf O O O Hf O Hf O O O O Hf O Hf Hf Hf Hf O O O O O O Hf O O O Hf O Hf O O O O Hf O O Hf Hf O O O Hf O O Hf O Hf O O O Hf Hf O O O Hf Hf O O O O Hf O O Ag O O Sc O O Sc O O Sc Sc Sc O Ag O O Sc O", "tags": "101110011011010001010010011000100001011110010000100011110011111001010101211122122221221112212111211211222111121122221212211221122111221221112221111111111111111111", "positions_angstrom": [[7.911, 2.688, 9.884], [5.072, 6.774, 6.637], [5.044, 6.696, 10.216], [0.064, 7.753, 12.282], [2.716, 8.842, 11.977], [7.881, 7.636, 6.3], [1.552, 8.604, 6.642], [7.599, 7.31, 10.816], [4.952, 5.2, 9.562], [4.148, 9.952, 6.475], [6.647, 10.321, 11.315], [2.196, 6.251, 12.461], [2.979, 3.093, 6.544], [7.495, 4.418, 11.524], [3.766, 5.393, 8.367], [9.77, 1.144, 8.731], [4.413, 2.364, 6.776], [10.26, 8.503, 18.618], [8.202, 1.289, 9.135], [4.587, 4.075, 10.642], [1.189, 4.68, 8.126], [5.832, 3.13, 6.468], [1.514, 2.235, 14.586], [2.469, 7.542, 7.507], [9.342, 5.638, 5.578], [2.839, 7.618, 13.027], [1.526, 0.656, 14.117], [9.357, 4.074, 6.025], [6.7, 7.83, 8.491], [0.802, 9.751, 7.506], [0.965, 6.317, 10.257], [0.252, 5.694, 8.987], [4.373, 0.968, 5.927], [9.897, 6.681, 7.986], [2.63, 5.498, 6.044], [6.558, 4.87, 9.118], [3.447, 0.871, 8.929], [10.236, 5.159, 12.516], [0.899, 9.964, 10.184], [6.395, 3.698, 16.374], [4.33, 7.27, 13.499], [7.42, 2.819, 6.747], [1.883, 1.278, 8.745], [4.085, 8.576, 16.151], [0.444, 3.66, 5.937], [4.423, 2.023, 8.364], [1.805, 4.212, 6.669], [0.62, 0.262, 8.745], [7.38, 9.598, 12.586], [3.784, 10.035, 8.067], [9.432, 7.019, 6.446], [6.34, 7.835, 6.914], [5.697, 6.501, 15.59], [9.424, 4.9, 9.677], [6.261, 7.752, 10.044], [3.993, 4.331, 15.361], [8.34, 2.939, 5.339], [7.462, 1.465, 7.681], [6.299, 8.079, 19.32], [3.378, 0.441, 10.516], [7.925, 4.338, 9.91], [0.683, 6.315, 11.878], [0.042, 5.53, 18.859], [3.541, 6.37, 7.092], [8.438, 3.956, 7.423], [7.772, 0.088, 10.105], [2.795, 9.296, 5.769], [5.31, 3.406, 15.22], [5.598, 9.187, 6.349], [1.522, 0.558, 12.51], [0.24, 7.899, 5.903], [2.126, 10.179, 11.27], [7.807, 3.209, 21.642], [0.496, 10.198, 14.957], [2.884, 6.652, 19.149], [3.798, 4.973, 20.039], [7.807, 10.21, 21.643], [3.968, 1.455, 22.14], [1.45, 4.84, 19.178], [1.303, 6.704, 23.235], [7.851, 1.457, 23.6], [10.335, 6.706, 21.841], [10.334, 3.206, 21.843], [3.484, 6.27, 15.757], [2.598, 4.955, 23.611], [1.304, 3.204, 23.235], [2.225, 7.253, 17.218], [0.548, 7.108, 19.12], [5.872, 9.885, 17.65], [7.85, 4.957, 23.598], [6.558, 3.204, 23.23], [9.307, 5.248, 19.902], [9.221, 4.955, 22.127], [2.748, 3.229, 19.54], [1.936, 9.021, 16.156], [5.798, 7.79, 17.194], [0.157, 1.455, 23.656], [6.376, 1.307, 19.525], [8.02, 6.826, 13.617], [5.411, 1.454, 23.661], [8.664, 10.488, 17.932], [6.033, 3.568, 13.766], [1.304, 10.204, 23.236], [0.156, 4.956, 23.657], [2.557, 6.708, 21.654], [4.737, 1.856, 15.52], [7.972, 4.638, 16.951], [3.395, 3.046, 17.727], [2.726, 1.921, 16.323], [10.333, 10.204, 21.844], [6.58, 9.063, 15.355], [1.286, 1.714, 19.495], [5.082, 10.205, 21.848], [6.557, 6.704, 23.229], [2.598, 1.458, 23.612], [5.41, 8.454, 23.66], [10.099, 1.384, 18.374], [9.221, 1.455, 22.128], [9.051, 1.599, 20.076], [2.556, 3.209, 21.652], [7.808, 6.708, 21.642], [7.519, 6.544, 19.547], [8.93, 4.345, 15.154], [2.598, 8.457, 23.609], [3.97, 8.454, 22.138], [8.909, 8.34, 19.6], [7.188, 10.05, 19.184], [5.41, 4.954, 23.66], [7.85, 8.456, 23.597], [8.633, 2.934, 17.952], [2.512, 10.45, 19.533], [7.466, 2.866, 19.617], [0.156, 8.453, 23.657], [5.082, 3.204, 21.848], [0.562, 9.839, 19.091], [6.558, 10.203, 23.23], [9.221, 8.454, 22.127], [2.135, 7.829, 14.523], [3.751, 1.443, 20.052], [3.322, 8.524, 19.814], [5.082, 6.704, 21.846], [3.968, 4.954, 22.139], [2.556, 10.211, 21.653], [4.411, 6.44, 17.807], [8.779, 9.537, 15.535], [0.726, 2.366, 16.966], [6.842, 4.716, 19.097], [8.667, 8.124, 12.181], [5.951, 1.196, 11.705], [7.638, 6.645, 17.503], [5.85, 3.141, 11.83], [10.413, 8.532, 16.997], [2.914, 0.113, 14.887], [8.435, 4.927, 13.244], [0.402, 3.909, 15.633], [5.08, 10.316, 15.836], [2.661, 0.147, 17.429], [10.338, 6.879, 15.196], [1.652, 5.304, 15.472], [5.703, 9.171, 10.632], [6.201, 7.607, 14.06], [10.034, 5.184, 17.375]]}, "structure_after_r2SCAN": {"cell_angstrom": [10.5, 10.5, 29.0], "elements": "O O O O O O Si O Si Si Si O O O O O Si Si Si O O O O O O Si Si Si O O O Si O O O O Si O O O O Si O O O O Si Si O O Si Si O O Si O O O O O Si Si Si Si O O O Si O O O Si O O Hf O O Hf O Hf O O O Hf O Hf O O O O Hf O Hf Hf Hf Hf O O O O O O Hf O O O Hf O Hf O O O O Hf O O Hf Hf O O O Hf O O Hf O Hf O O O Hf Hf O O O Hf Hf O O O O Hf O O Ag O O Sc O O Sc O O Sc Sc Sc O Ag O O Sc O", "tags": "101110011011010001010010011000100001011110010000100011110011111001010101211122122221221112212111211211222111121122221212211221122111221221112221111111111111111111", "positions_angstrom": [[7.912, 2.703, 9.867], [5.072, 6.774, 6.637], [5.059, 6.731, 10.209], [0.042, 7.778, 12.235], [2.738, 9.004, 11.911], [7.881, 7.636, 6.3], [1.552, 8.604, 6.642], [7.622, 7.431, 10.766], [4.977, 5.237, 9.548], [4.148, 9.952, 6.475], [6.574, 10.416, 11.281], [2.259, 6.475, 12.514], [2.979, 3.093, 6.544], [7.558, 4.529, 11.449], [3.766, 5.393, 8.367], [9.77, 1.144, 8.731], [4.413, 2.364, 6.776], [10.552, 9.404, 18.541], [8.202, 1.289, 9.135], [4.66, 4.132, 10.666], [1.189, 4.68, 8.126], [5.832, 3.13, 6.468], [1.895, 2.833, 14.187], [2.469, 7.542, 7.507], [9.342, 5.638, 5.578], [2.846, 7.882, 13.048], [1.812, 1.213, 13.93], [9.357, 4.074, 6.025], [6.7, 7.83, 8.491], [0.802, 9.751, 7.506], [0.973, 6.257, 10.294], [0.252, 5.694, 8.987], [4.373, 0.968, 5.927], [9.897, 6.681, 7.986], [2.63, 5.498, 6.044], [6.565, 4.894, 9.061], [3.447, 0.871, 8.929], [10.428, 5.188, 12.732], [0.9, 10.011, 10.199], [6.697, 4.366, 16.347], [4.337, 7.606, 13.607], [7.42, 2.819, 6.747], [1.883, 1.278, 8.745], [4.264, 9.24, 16.003], [0.444, 3.66, 5.937], [4.423, 2.023, 8.364], [1.805, 4.212, 6.669], [0.62, 0.262, 8.745], [7.279, 9.679, 12.549], [3.784, 10.035, 8.067], [9.432, 7.019, 6.446], [6.34, 7.835, 6.914], [5.937, 7.14, 15.577], [9.444, 4.891, 9.653], [6.247, 7.816, 10.036], [4.37, 4.979, 15.15], [8.34, 2.939, 5.339], [7.462, 1.465, 7.681], [6.554, 8.956, 19.198], [3.442, 0.514, 10.499], [7.936, 4.357, 9.85], [0.749, 6.366, 11.924], [0.289, 6.475, 18.741], [3.541, 6.37, 7.092], [8.438, 3.956, 7.423], [7.762, 0.109, 10.12], [2.795, 9.296, 5.769], [5.655, 4.021, 15.181], [5.598, 9.187, 6.349], [1.612, 0.859, 12.368], [0.24, 7.899, 5.903], [2.15, 10.334, 11.236], [8.072, 4.123, 21.474], [0.776, 10.905, 14.891], [3.116, 7.517, 19.036], [4.041, 5.849, 19.887], [8.072, 11.124, 21.475], [4.234, 2.369, 21.971], [1.672, 5.72, 19.019], [1.568, 7.618, 23.066], [8.116, 2.371, 23.431], [10.6, 7.62, 21.672], [10.6, 4.12, 21.674], [3.752, 6.834, 15.717], [2.863, 5.869, 23.442], [1.569, 4.118, 23.067], [2.416, 7.911, 17.09], [0.838, 8.033, 19.082], [6.105, 10.699, 17.463], [8.116, 5.871, 23.43], [6.823, 4.118, 23.061], [9.584, 6.156, 19.806], [9.486, 5.869, 21.959], [3.002, 4.122, 19.346], [2.172, 9.685, 16.01], [6.014, 8.576, 17.088], [0.422, 2.369, 23.487], [6.648, 2.197, 19.325], [7.963, 7.126, 13.474], [5.676, 2.368, 23.492], [8.902, 11.406, 17.726], [6.475, 4.022, 13.74], [1.569, 11.118, 23.067], [0.422, 5.87, 23.488], [2.822, 7.622, 21.485], [4.984, 2.522, 15.426], [8.228, 5.519, 16.805], [3.554, 3.908, 17.496], [2.914, 2.714, 16.144], [10.598, 11.118, 21.676], [6.72, 9.689, 15.219], [1.547, 2.644, 19.192], [5.347, 11.119, 21.679], [6.823, 7.618, 23.06], [2.863, 2.372, 23.444], [5.676, 9.368, 23.492], [10.336, 2.318, 18.113], [9.486, 2.369, 21.959], [9.337, 2.492, 19.896], [2.821, 4.123, 21.484], [8.073, 7.622, 21.474], [7.799, 7.444, 19.389], [9.158, 5.003, 15.086], [2.864, 9.371, 23.441], [4.235, 9.368, 21.97], [9.168, 9.262, 19.454], [7.434, 10.937, 18.969], [5.676, 5.868, 23.492], [8.115, 9.37, 23.429], [8.972, 3.882, 17.828], [2.776, 11.343, 19.337], [7.755, 3.745, 19.456], [0.422, 9.367, 23.489], [5.347, 4.118, 21.679], [0.83, 10.75, 18.98], [6.823, 11.117, 23.061], [9.486, 9.368, 21.959], [2.135, 8.366, 14.446], [3.992, 2.352, 19.874], [3.572, 9.432, 19.62], [5.347, 7.618, 21.678], [4.234, 5.868, 21.971], [2.821, 11.125, 21.485], [4.652, 7.232, 17.738], [8.927, 10.114, 15.571], [0.9, 3.11, 16.533], [7.15, 5.609, 18.945], [8.705, 8.335, 12.042], [5.952, 1.321, 11.695], [7.845, 7.558, 17.351], [5.949, 3.292, 11.868], [10.687, 9.377, 16.931], [3.213, 0.693, 14.64], [8.343, 5.21, 13.24], [0.692, 4.486, 14.819], [5.227, 10.996, 15.663], [2.939, 0.938, 17.22], [10.542, 7.47, 15.296], [1.952, 5.767, 15.352], [5.657, 9.247, 10.584], [6.288, 8.171, 13.966], [10.146, 6.301, 17.298]]}, "run_times": ["melt and quench of 2 cells with the learned potential PET-MAD, 64 runs (162 atoms): 1,986 to 4,595 s each on 4 vCPUs (AMD EPYC, Intel Xeon).", "r²SCAN relaxation, 125 runs (162 atoms): 136 to 668 s each on 16 vCPUs (AMD EPYC, Intel Xeon).", "HSE06 single point, 4 runs (162 atoms): 524 to 683 s each on 16 vCPUs (AMD EPYC)."]}